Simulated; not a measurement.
{"formula": "BaGe7P12", "space_group": "R-3", "property": "Seebeck coefficient against doping and temperature", "of": {"carriers": "electrons"}, "method": {"name": "Boltzmann equation at a constant relaxation time, on HSE06's bands with spin–orbit coupling, as our own script fitted them to its levels and r²SCAN's", "program": "The DFT code and BoltzTraP2 26.3.1", "known_error": "In our only tests with gaps over 1 eV in r²SCAN, on three oxides and TiCoSb, whose gaps reach 2.2 eV, it fell short of all 14 measured coefficients, typically by a third."}, "notes": ["BoltzTraP2 interpolated the bands from 403 k-points that symmetry leaves distinct, and misses further points near the edges by about 1 meV.", "Each mass is that of one parabolic band with as many electrons and the same conductivity or Seebeck coefficient.", "The values without an axis are for grains of all orientations side by side.", "While one sign of carrier conducts, the coefficient depends on how the relaxation time changes with energy, and not on its length. The second set of values has scattering in proportion to the density of states, which in doped crystals missed measurements by more, nearly always falling short, and sometimes had the wrong sign.", "The highest power factor is sought among the dopings of 10¹⁷ to 10²¹ per cm³ that give the coefficient the carriers' own sign, and leave the Fermi level within 0.5 eV of the gap.", "Doping only moves the Fermi level in the static crystal's bands, which is crude at 10²¹ per cm³. Phonon drag and polarons are left out, and whether the crystal can be so doped or so heated isn't calculated.", "The remaining notes are on the crystal's structure and ground state.", "The gap in r²SCAN is typically 20 to 30% too narrow, by our tests."], "caution": "Some of these results are doubtful; see the notes after them.", "structure": {"cell": {"a": 12.728, "c": 9.342}, "sites": [["Ba", "3a", 0, 0, 0], ["Ge", "3b", 0, 0, 0.5], ["Ge", "18f", 0.0296, 0.4284, 0.0461], ["P", "18f", 0.0047, 0.5701, 0.7062], ["P", "18f", 0.067, 0.8945, 0.6815]], "relaxed_in": "r²SCAN", "starting_structure": "a calculated one from the Open Quantum Materials Database"}, "values": {"net_doping_per_cm3": [1e+18, 1e+19, 1e+20, 1e+21], "seebeck_coefficient_microvolt_per_K": {"300 K": [-648, -450, -256, -77], "600 K": [-709, -510, -312, -113], "900 K": [-737, -539, -341, -141]}, "seebeck_coefficient_with_scattering_by_density_of_states_microvolt_per_K": {"300 K": [-583, -386, -201, -72], "600 K": [-690, -492, -297, -122], "900 K": [-732, -535, -338, -146]}, "seebeck_coefficient_by_axis_microvolt_per_K": {"a": {"300 K": [-639, -441, -247, -69], "600 K": [-701, -502, -304, -106], "900 K": [-733, -535, -336, -140]}, "c": {"300 K": [-659, -461, -266, -85], "600 K": [-717, -519, -320, -120], "900 K": [-742, -544, -345, -142]}}, "conductivity_over_relaxation_time_1e18_per_ohm_m_s": {"300 K": [0.035, 0.35, 3.4, 27], "600 K": [0.027, 0.27, 2.6, 22], "900 K": [0.022, 0.22, 2.2, 19]}, "conductivity_over_relaxation_time_by_axis_1e18_per_ohm_m_s": {"a": {"300 K": [0.029, 0.29, 2.8, 20], "600 K": [0.021, 0.21, 2.0, 16], "900 K": [0.017, 0.17, 1.6, 14]}, "c": {"300 K": [0.047, 0.47, 4.7, 40], "600 K": [0.039, 0.39, 3.9, 34], "900 K": [0.034, 0.34, 3.3, 30]}}, "undoped_seebeck_coefficient_microvolt_per_K": {"900 K": 133}, "undoped_seebeck_coefficient_with_scattering_by_density_of_states_microvolt_per_K": {"900 K": 522}, "undoped_seebeck_coefficient_by_axis_microvolt_per_K": {"a": {"900 K": 213}, "c": {"900 K": 37}}, "undoped_conductivity_over_relaxation_time_1e18_per_ohm_m_s": {"900 K": 0.00076}, "undoped_conductivity_over_relaxation_time_by_axis_1e18_per_ohm_m_s": {"a": {"900 K": 0.00062}, "c": {"900 K": 0.001}}, "undoped_carriers_of_each_sign_per_cm3": {"900 K": 1.4e+16}, "fermi_level_above_the_conduction_band_bottom_eV": {"300 K": [-0.13, -0.07, -0.01, 0.09], "600 K": [-0.32, -0.2, -0.08, 0.07], "900 K": [-0.52, -0.34, -0.16, 0.05]}, "conductivity_mass_in_electron_masses": {"300 K": [0.8, 0.8, 0.83, 1.0], "600 K": [1.0, 1.0, 1.1, 1.3], "900 K": [1.3, 1.3, 1.3, 1.5]}, "seebeck_mass_in_electron_masses": {"300 K": [3.3, 3.3, 3.3, 2.7], "600 K": [2.6, 2.6, 2.6, 2.1], "900 K": [2.2, 2.2, 2.2, 1.9]}, "highest_power_factor_over_relaxation_time_1e10_W_per_m_K2_s": {"300 K": 27, "600 K": 37, "900 K": 42}, "doping_at_that_power_factor_per_cm3": {"300 K": 3e+20, "600 K": 4e+20, "900 K": 6e+20}, "seebeck_coefficient_at_that_power_factor_microvolt_per_K": {"300 K": -170, "600 K": -187, "900 K": -191}, "gap_of_these_bands_eV": 1.62}, "ground_state": {"method": "r²SCAN", "program": "dft", "energy_above_hull_meV_per_atom": 0, "magnetic_order": "none"}, "notes_on_the_results": {"notes": ["The bands are r²SCAN's, corrected by a fit to HSE06's own levels at 36 k-points. Near the edges the fit misses a point that is left out of it by about 4 meV, on average.", "The bands have a gap of 1.62 eV, against a gap of 1.28 eV in r²SCAN with spin–orbit coupling.", "Within 0.3 eV of their bottom, the conduction bands have minima at a point near k = (0.83, −0.38, 0.32) (6 valleys) and at the zone-boundary point k = (0.5, 0.5, 0) (3 valleys, 0.29 eV higher). Here k is in the reciprocal axes of the conventional cell. Valleys with a barrier of under 15 meV between them count as one.", "The undoped values hang on the gap, and the coefficient above all on the assumption that electrons and holes have the same relaxation time. At 900 K they hold only for a perfect crystal, since a real one's defects can outnumber so few carriers. At 900 K the coefficient can be tens of μV/K off, since the sums count no state over 18 kT from the Fermi level. At 300 and 600 K the gap is too wide for the sums to give them."]}, "run_times": {"this_property": ["r²SCAN+SOC single point with band energies, 8 runs (20 atoms, 3×3×3 k-mesh): from 14 s (bands at 6 k-points) to 77 s (bands at 78 k-points) on 16 vCPUs (AMD EPYC), summing to 7.2 min.", "Gaussian-process model of a hybrid's correction to the bands, 3 runs: 2 to 3 s each on 4 vCPUs, summing to 7 s.", "HSE06+SOC single point with band energies, 5 runs (20 atoms, 3×3×3 k-mesh, bands at 6 k-points, light settings): 1.9 to 2.3 min each on 32 vCPUs (AMD EPYC), summing to 10 min.", "r²SCAN+SOC single point with band energies (20 atoms, 3×3×3 k-mesh, bands at 26 k-points): 27 s on 16 vCPUs (AMD EPYC).", "BoltzTraP2, band interpolation and Boltzmann transport (20 atoms, 12 bands, 403 irreducible k-points): 4 s on 4 vCPUs (Intel Xeon).", "BoltzTraP2, band interpolation and search for valleys (20 atoms, 12 bands, 403 irreducible k-points): 3 s on 4 vCPUs (Intel Xeon).", "Together these used 7.6 vCPU-hours."]}}